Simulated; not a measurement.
{"step": "Cu(P(CH3)3)(acac)* + H* → Cu(P(CH3)3)* + Hacac*", "abbreviations": {"Hacac": "acetylacetone (enol), C5H8O2", "acac": "acetylacetonate, C5H7O2"}, "face": "θ-CuAl₂(101)", "about": "Part of a network of reactions for the thermal atomic layer deposition of CuAl2 on itself. The slab was cut from the crystal at rev-vdW-DF2's lattice (a = 6.044, c = 4.870 Å), and is 6.3 Å thick, with its lowest 42% of atoms held and Al and Cu outermost. In rev-vdW-DF2 its surface energy is 20% above that of the lowest face that was tried, (001), at chemical potentials midway between those of the film's equilibria with its two neighbouring solids. In rev-vdW-DF2's tests of this slab with Cl, CO and an adatom, a finer k-mesh than the energies' moved an energy of adsorption by up to 0.03 eV (2.5%), a wider cell (where the site was the same) by 0.01 eV (1.1%), and more held layers by 0.11 eV (10.4%), where the percentages are of those energies' mean size. By rev-vdW-DF2's static energies this ending would take up more Al even at the film's Al-poor limit, so a lone fragment here binds to a face that would probably be partly covered. The film is taken to be this form of the crystal, though it may grow in another, or be amorphous.", "method": "Plane-wave PAW DFT in our DFT code. rev-vdW-DF2 made the structures and vibrations, from starts that learned potentials proposed, and r²SCAN+rVV10, optB88-vdW and RPBE are single points on those structures. optB88-vdW is close kin to rev-vdW-DF2, so their agreement shows little, and RPBE has no dispersion, so it binds large fragments too weakly. A star marks what is adsorbed. Each fragment is alone in its cell on a clean face, where a film that grows is crowded and rough. Energies are electronic, with no zero-point energy unless they say so. The slab is Al64Cu32, with its lowest 40 atoms held, in a cell of 1.88 nm² by 25 Å, with a dipole correction. Its k-mesh is 2×2 shifted for structures and 2×2 shifted for energies, which are extrapolated from a Gaussian smearing of 0.2 eV. Each energy had a search for lower electronic states. rev-vdW-DF2's also tested for a magnet, and the other methods have spin only where it found one. Wavenumbers are with the slab held still, so by the reduced mass the stretch of a bond to one of its atoms is too low, by up to about half where that atom is much the lighter. Reactants and products are each at their lowest found, and apart, from runs that aren't among those timed here. For a metal complex that any cycle doses, a whole silane, H2, O2, O3 and N2O, that is only among the forms in which it lands from the gas. Atoms count as bonded within 1.22 times the sum of their covalent radii plus 0.1 Å, and hollows of different stacking aren't told apart.", "search": "The learned potential PET-MAD began 32 scans, and refined the lowest, which it also tried at 24 other places. Another learned potential climbed from 32 copies of the lowest tops. A second search began from a low pose of Cu(P(CH3)3)(acac)* that DFT had relaxed. DFT tried 4 of the lowest paths, and a lower one may exist. Moves between sites and conformers are taken to be faster than the step. One calculator jumped between all these structures, which is the likely cause of any warning on its trajectory's energy.", "known_errors": ["Against 15 barriers of small molecules on Ru, Rh, Ir and NiAl, derived from measurements (three are those of functionals that match molecular beams, one of them RPBE), the mean absolute error was 0.41 eV (46% of the mean size) in rev-vdW-DF2, 0.50 (55%) in r²SCAN+rVV10, 0.35 (39%) in optB88-vdW and 0.16 (18%) in RPBE. On average rev-vdW-DF2 put the 7 from the gas 0.56 eV (77%) too low, the 5 splittings on the surface 0.29 eV (31%) too low and the 3 recombinations 0.28 eV (22%) too high. In rev-vdW-DF2, 29 differences between them of over 0.2 eV (0.87 on average) were 58% off, and 86% had the right sign. So rev-vdW-DF2 missed our pass mark (0.2 eV and 25%, with differences under 50% off and 85% right in sign). RPBE met it. Trends between faces are barely tested. No measured case had a halogen, a precursor or a large ligand, or was on Mo or a silicide.", "In all 26 whole reactions that were checked against tabulated enthalpies (of metal halides, carbonyls and RuO₄), all four methods put the way from the gaseous precursor to the film too far uphill, by a mean 1.6 to 1.9 eV a molecule (47% to 57% of the mean size). Their spread doesn't show this error, and how it's shared among the steps is unknown.", "A random 162 steps were searched again on PET-MAD alone, about three times as hard and from another seed. In rev-vdW-DF2 its top was over 0.1 eV lower (about 14% of a typical barrier) in 24, and that much higher in 11. Only 10 of the lower ones were converged saddles that lead to the products, and those were at most 0.5 eV lower.", "As a test of the program alone, VASP made r²SCAN+rVV10 single points on the same structures for 1099 steps of smaller fragments without spin. Its barriers differed from our DFT code's by a mean 0.004 eV (0.6% of their mean size), and by at most 0.03."], "outcome": "On the lowest proposed path DFT couldn't converge this step's saddle, so the barrier is only an estimate, which may be too high or too low. The top is no stationary point: DFT relaxed it with its reacting coordinates held where PET-MAD's path was highest, and with springs on any other bond within the adsorbate that was about to part. ", "reaction_energy_eV": {"rev-vdW-DF2": -0.15, "r²SCAN+rVV10": -0.11, "optB88-vdW": -0.08, "RPBE": 0.13, "range": "0.28 eV, 238% of their mean size (0.07 eV without RPBE)", "signs": "differ, but only by RPBE's"}, "in_rev-vdW-DF2": {"apart": {"Cu(P(CH3)3)(acac)*": "Cu to 2 Al and 1 Cu; O to 1 Al (×2)", "H*": "H to 1 Al and 1 Cu", "Cu(P(CH3)3)*": "Cu to 5 Al and 1 Cu", "Hacac*": "O to 2 Al; C to 1 Al; O to 1 Al"}, "at_the_top": {"bonds_to_the_slab_Å": {"Cu1–Al(s)": [2.44, 2.52, 2.61, 2.67, 2.71], "Cu1–Cu(s)": [2.59], "O7–Al(s)": [1.89], "O7–Cu(s)": [2.15], "O15–Al(s)": [2.02], "H29–Cu(s)": [1.65]}, "own_bonds_Å": {"C2–C6": 1.49, "C6–O7": 1.32, "C6–C8": 1.39, "C8–C10": 1.4, "C10–C11": 1.49, "C10–O15": 1.32, "Cu1–P20": 2.26, "C16–P20": 1.83, "P20–C21": 1.83, "P20–C25": 1.84}, "bader_charge_e": -1.72, "bader_charges_e": {"Cu1": -0.93, "C2": 0.01, "C6": 0.62, "O7": -1.32, "C8": -0.03, "C10": 0.61, "C11": 0.02, "O15": -1.21, "C16": -0.54, "P20": 1.54, "C21": -0.53, "C25": -0.53}, "work_function_eV": {"clean": 4.58, "with_it": 3.4}, "d_band_centre_of_the_bonded_atoms_when_clean_eV": -3.3, "largest_move_of_a_slab_atom_Å": 0.49, "wavenumbers_cm-1": "660i 33 40 46 62 78 90 101 106 113 136 147 156 160 163 173 186 196 198 208 219 225 230 260 278 283 297 333 411 429 486 530 592 644 651 701 713 773 790 826 830 883 918 930 932 937 941 989 990 1003 1008 1157 1262 1264 1278 1287 1311 1344 1354 1378 1389 1396 1399 1404 1409 1410 1413 1417 1425 1458 1526 2871 2915 2924 2938 2943 2953 2975 3012 3015 3019 3021 3038 3043 3053 3065 3109"}}, "notes": ["Whatever has over nine atoms other than H is in a wider cell than the rest. Each energy is taken against its own cell's clean slab.", "Another path has a saddle in rev-vdW-DF2, at +0.64 eV from this top."], "run_times": ["a search for a fragment's poses with the learned potential PET-MAD (124 atoms): 2,509 s on 16 vCPUs (Intel Xeon).", "a search for a step's saddles with the learned potential PET-MAD, 2 runs (125 atoms): 4,400 to 4,808 s each on 16 vCPUs (AMD EPYC, Intel Xeon).", "rev-vdW-DF2 search for a saddle and its ends in our DFT code, with the learned potential PET-MAD choosing the steps, 3 runs (125 atoms): 1,831 to 13,731 s each on 16 vCPUs (Intel Xeon).", "rev-vdW-DF2 relaxation of a slab in our DFT code (96 atoms): 142 s on 16 vCPUs (Intel Xeon).", "rev-vdW-DF2 single point on a slab in our DFT code, with a search for lower electronic states, 3 runs (96 to 125 atoms): 40 to 206 s each on 16 vCPUs (AMD EPYC, Intel Xeon).", "r²SCAN+rVV10 single point on a slab in our DFT code, with a search for lower electronic states, 2 runs (96 to 125 atoms): 136 to 289 s each on 16 vCPUs (Intel Xeon).", "optB88-vdW single point on a slab in our DFT code, with a search for lower electronic states, 2 runs (96 to 125 atoms): 31 to 138 s each on 16 vCPUs (AMD EPYC, Intel Xeon).", "RPBE single point on a slab in our DFT code, with a search for lower electronic states, 2 runs (96 to 125 atoms): 27 to 114 s each on 16 vCPUs (AMD EPYC, Intel Xeon).", "searches for saddles and their ends with a learned potential, and not DFT (125 atoms): 41 s on one shared H100.", "rev-vdW-DF2 force constants of an adsorbate by finite differences in our DFT code, 5 runs (125 atoms): 800 to 1,985 s each on 16 vCPUs (AMD EPYC, Intel Xeon)."]}